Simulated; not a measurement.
{"formula": "Fe2Ir9Cu", "space_group": "P4/mmm", "property": "magnetic ground state among collinear orders", "method": {"name": "r²SCAN", "program": "dft", "known_error": "On metals of V to Ni other than oxides and halides in our tests, it told rightly whether a magnet has a net moment or is an antiferromagnet in 82 of 96, made strong magnets' net moments 14% too large on average, and gave moments to 13 of 22 that have no magnetic order. Its competing phases and elements may have used any of our builds. Put on one zero, their energies agreed within 0.13 meV per atom in nine of ten, but about one magnetic run in fifty ended in another state."}, "notes": ["The moments are spins alone, and a site's is that within a sphere whose radius is about 0.4 of its atom's shortest bond.", "A label such as Ir2 counts that element's sites, in the structure's order.", "The values with spin–orbit coupling rest on a further run, with no atom moved and the spins started along c. All the others leave it out.", "r²SCAN puts the magnetic metals Cr, Fe and Co too low in energy beside many of their compounds, so one that has been made can seem unstable, most of all where that element is among its competing phases.", "Plain r²SCAN's moments in the antiferromagnetic metals that we tested were about right where the measured ones are large, but 1 to 2 μB too high where those are about 2 μB or less. Plain r²SCAN also gives moments, small or large, to many metals that have no magnetic order."], "caution": "Some of these results are doubtful; see the notes after them.", "structure": {"cell": {"a": 3.803, "c": 11.416}, "sites": [["Fe", "2g", 0, 0, 0.3306], ["Ir", "1c", 0.5, 0.5, 0], ["Ir", "2e", 0, 0.5, 0.5], ["Ir", "2h", 0.5, 0.5, 0.3341], ["Ir", "4i", 0, 0.5, 0.1678], ["Cu", "1a", 0, 0, 0]], "relaxed_in": "r²SCAN", "starting_structure": "a calculated one from the Alexandria database"}, "values": {"magnetic_order": "antiferromagnetic", "kind_of_order_is_decided_in_this_method": true, "net_moment_μB_per_formula_unit": 0.0, "site_moments_μB": {"Fe": [3.2, -3.2], "Ir2": [0.12, -0.12, 0.0], "Ir4": [0.1, -0.1, 0.0], "Cu": [0.04, -0.04]}, "with_spin_orbit": {"sizes_of_spin_moments_μB": {"Fe": 3.17}}, "without_it_on_the_same_k_points": {"sizes_of_spin_moments_μB": {"Fe": 3.2}}, "list_of_orders": [{"order": "the ground state's order (spins opposed in half of the Fe–Fe pairs at 3.81 Å, none at 3.86 Å and none at 7.53 Å)", "energy_meV_per_magnetic_atom": -69}, {"order": "spins opposed in half of the Fe–Fe pairs at 3.81 Å, all at 3.86 Å and none at 7.53 Å", "energy_meV_per_magnetic_atom": -67}, {"order": "spins opposed in half of the Fe–Fe pairs at 3.81 Å, none at 3.86 Å and all at 7.53 Å", "energy_meV_per_magnetic_atom": -62}, {"order": "spins opposed in half of the Fe–Fe pairs at 3.81 Å, all at 3.86 Å and all at 7.53 Å", "energy_meV_per_magnetic_atom": -60}, {"order": "parallel spins", "energy_meV_per_magnetic_atom": 0}, {"order": "spins opposed in all of the Fe–Fe pairs at 3.81 Å, none at 3.86 Å and all at 7.53 Å", "energy_meV_per_magnetic_atom": 58}]}, "ground_state": {"method": "r²SCAN", "program": "dft", "energy_above_hull_meV_per_atom": 88}, "notes_on_the_results": {"notes": ["By their coarse meshes of k-points, the list's energies can be several meV off.", "Spins are opposed in half of the Fe–Fe pairs at 3.80 Å and in none at 3.87 Å. The spins form alternating (100) layers, 3.8 Å apart.", "This is the lowest state found from 13 collinear starts. The list's distances and energies, per Fe, are from rougher runs with fewer k-points, on the structure relaxed from parallel spins. With the two compared states relaxed and with the full k-points, this state lies 68 meV per Fe below parallel spins. The list leaves out further states, from −39 up."]}}